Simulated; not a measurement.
{"material": "I4/mmm MoSi₂(001) on P4/mbm Nb₃Si₂(100)", "family": "joints between two conductors", "design": {"substrate": "Nb3Si2", "film": "MoSi2", "fit": 1}, "method": "One abrupt interface between two stoichiometric slabs in vacuum, at 0 K, with the film strained to the substrate. Indices are on the axes of each space group's standard setting. Each crystal was relaxed beforehand in r²SCAN+rVV10 in VASP. The learned potential PET-MAD ranked its faces and endings, and with D3 chose the arrangement, and but for magnetic metals and some other magnets set the film's thinning and inner displacements and each slab's far face, which DFT holds as they are. r²SCAN+rVV10 in our DFT code (PAW, 480 eV, dipole correction) relaxed up to 6 Å on each side of the interface, and the same atoms of each slab alone, for up to three pairs of endings. The values are those of the pair with the highest work of separation less the cost of its two cuts, which is the potential's less what the bare slabs gain in DFT.", "check_against_measurements": {"summary": "The works were compared with published values for 30 pairs. The 6 pairs of solid elements, whose values rest on estimated surface energies, were 0.27 J/m² off (root mean square), but the 24 of a metal on a carbide, nitride or boride, mostly measured as liquid drops and then raised by 28% (the median by which the solid metals' calculated surface energies exceed their liquids' measured surface tensions), were 1.3 J/m² too high on average, and their differences hardly beat predicting none (1.15 against 1.26 J/m²). The work functions of 41 faces, nearly all of elements, were 0.31 eV off, and 0.11 eV too low on average. Works between other compounds, and the distance, are unchecked. About a fifth of the library was added after this comparison: most of its magnets, ordered alloys and semimetals, every crystal of over 24 atoms, and those with Pr, Nd or a noble gas.", "properties": {"work of separation": {"bar": "missed, with an error in a change of 1.18 J/m², against a bar of 0.45 and 1.44 for predicting no change", "least_change_taken_as_resolved": "1.45 J/m²"}, "contact potential": {"bar": "missed, with an error in a change of 0.41 eV, against a bar of 0.30 and 0.82 for predicting no change", "least_change_taken_as_resolved": "0.45 eV"}}}, "warnings": ["Nothing tests how far the two crystals would react in time, or whether this interface could be grown. Other faces, endings or oxygen contents can give very different values."], "substrate": {"formula": "Nb3Si2", "space_group": "P4/mbm", "lattice_lengths_A": [6.72, 6.72, 3.497], "face": "(100)", "cells_in_the_ending": 1, "outer_planes_before_relaxing": "Nb, NbSi at 1.0 Å, NbSi at 2.4 Å", "on_the_relaxed_bare_face": "each element's outermost atom lies at a depth of 0.0 Å for Nb and 0.5 Å for Si", "bare_work_function_eV": 3.4}, "film": {"formula": "MoSi2", "space_group": "I4/mmm", "lattice_lengths_A": [3.198, 3.198, 7.817], "face": "(001)", "cells_in_the_ending": 1, "outer_planes_before_relaxing": "Si, Mo at 1.3 Å, Si at 2.6 Å", "on_the_relaxed_bare_face": "each element's outermost atom lies at a depth of 0.0 Å for Si and 1.2 Å for Mo", "note": "The lattice lengths are the unstrained crystal's, and the bare levels the strained film's.", "bare_work_function_eV": 4.6}, "fit": "9 cells of MoSi₂(001) on 4 of Nb₃Si₂(100), with [010] along [01-2], in 94.0 Å² and 161 atoms; the film is strained by +3.1% and −0.9% in the plane and +0.0% along its normal", "values": {"work_of_separation_J_per_m2": 3.62, "shortest_distance_across_A": 2.39, "contact_potential_eV": 1.2}, "standard_errors": {"work_of_separation_J_per_m2": 0.04, "contact_potential_eV": 0.47, "shortest_distance_across_A": 0.06}, "definitions": {"work_of_separation_J_per_m2": "The energy to part the interface into two relaxed slabs, with the film still strained.", "shortest_distance_across_A": "The shortest distance between an atom of the substrate and one of the film.", "contact_potential_eV": "The film's work function less the substrate's, on the bare faces that join.", "standard_errors": "Rough allowances for tied endings, a field in a slab, charge in r²SCAN's bands or a semimetal's gap on the k-mesh. They aren't statistical, and leave out the method's own error."}, "search": ["the learned potential PET-MAD, with D3's dispersion, relaxed 30 placings of 3 pairs of endings, and has a work of separation of 3.67 J/m² for this one", "Nb₃Si₂ ends, before relaxing and in one cell of its face, in Nb, NbSi at 1.0 Å, NbSi at 2.4 Å", "MoSi₂ ends, before relaxing and in one cell of its face, in Si, Mo at 1.3 Å, Si at 2.6 Å"], "other_endings": ["in the same DFT with Nb₃Si₂ ending in NbSi, Nb at 1.2 Å, NbSi at 2.2 Å, which ranks 0.22 J/m² behind: contact potential +0.26 eV and work of separation 3.54 J/m², with a bare work function of 4.35 eV for Nb₃Si₂ and Si–Si nearest across (its joined cell's furthest atom, of Si, moved 1.96 Å; less sure, for a rearranged joined cell)", "in the same DFT with Nb₃Si₂ ending in NbSi, NbSi at 1.5 Å, Nb at 2.5 Å, which ranks 0.62 J/m² behind: contact potential +0.17 eV and work of separation 3.01 J/m², with a bare work function of 4.43 eV for Nb₃Si₂ and Si–Si nearest across (its joined cell's furthest atom, of Si, moved 0.72 Å)", "another pair of endings ties with the first, in this ranking or in the potential's alone, so its values could have come first"], "bonding": "shortest distance across 2.39 Å (Si–Nb, the film's atom first); contacts within 1.17 times their covalent radii and 0.7 Å of both atoms' shortest: Si–Nb 19.1 per nm² at 2.39–3.09 Å, Si–Si 4.3 per nm² at 2.50–2.58 Å, Mo–Nb 2.1 per nm² at 3.00 Å", "structure": {"cell_A": [[6.995, 6.72, 0.0], [-6.995, 6.72, 0.0], [0.0, 0.0, 38.4]], "symbols": "Si Nb Nb Si Nb Si Nb Nb Si Nb Si Nb Nb Si Nb Si Nb Nb Si Nb Si Nb Nb Si Nb Si Nb Nb Si Nb Si Nb Nb Si Nb Si Nb Nb Si Nb Si Nb Nb Si Nb Si Nb Nb Si Nb Si Nb Nb Si Nb Si Nb Nb Si Nb Si Nb Nb Si Nb Si Nb Nb Si Nb Si Nb Nb Si Nb Si Nb Nb Si Nb Si Mo Si Si Mo Si Si Mo Si Si Mo Si Si Mo Si Si Mo Si Si Mo Si Si Mo Si Si Mo Si Si Mo Si Si Mo Si Si Mo Si Si Mo Si Si Mo Si Si Mo Si Si Mo Si Si Mo Si Si Mo Si Si Mo Si Si Mo Si Si Mo Si Si Mo Si Si Mo Si Si Mo Si Si Mo Si Si Mo Si Si Mo Si", "substrate_atoms": 80, "positions_from_the_learned_potential_A": [[-3.5, 9.21, 7.09], [-1.75, 11.02, 7.64], [-1.75, 7.9, 8.53], [3.5, 5.9, 8.65], [3.5, 3.36, 9.64], [-3.5, 7.55, 10.46], [5.25, 5.59, 10.81], [-1.75, 8.91, 11.84], [3.5, 4.21, 12.12], [-3.5, 6.72, 12.98], [-3.5, 9.22, 13.83], [-1.75, 11.23, 14.13], [-1.75, 7.85, 15.15], [3.49, 5.88, 15.48], [3.49, 3.37, 16.33], [-3.51, 7.57, 17.15], [5.24, 5.57, 17.44], [-1.75, 8.99, 18.34], [3.56, 4.21, 18.94], [-3.2, 6.62, 19.52], [0.0, 2.49, 7.09], [1.75, 4.3, 7.64], [-5.25, 7.9, 8.53], [0.0, 5.9, 8.65], [0.0, 3.36, 9.64], [-0.0, 0.83, 10.46], [1.75, 5.59, 10.81], [1.75, 2.19, 11.84], [-0.0, 4.21, 12.12], [0.0, 0.0, 12.98], [-0.0, 2.5, 13.83], [1.75, 4.51, 14.13], [-5.25, 7.88, 15.18], [0.0, 5.86, 15.47], [0.01, 3.35, 16.35], [0.02, 0.88, 17.19], [1.74, 5.53, 17.44], [1.79, 2.24, 18.57], [0.09, 4.18, 18.95], [0.02, 0.02, 19.59], [0.0, 9.21, 7.09], [1.75, 11.02, 7.64], [1.75, 7.9, 8.53], [0.0, 12.62, 8.65], [0.0, 10.08, 9.64], [-0.0, 7.55, 10.46], [-5.25, 5.59, 10.81], [1.75, 8.91, 11.84], [-0.0, 10.93, 12.12], [-0.0, 6.72, 12.98], [0.0, 9.22, 13.83], [1.75, 11.23, 14.13], [1.75, 7.88, 15.18], [0.0, 12.6, 15.48], [0.0, 10.1, 16.33], [0.02, 7.57, 17.15], [-5.24, 5.53, 17.44], [1.7, 8.96, 18.56], [-0.06, 10.93, 18.94], [-0.31, 6.62, 19.52], [3.5, 9.21, 7.09], [-1.75, 4.3, 7.64], [5.25, 7.9, 8.53], [-3.5, 5.9, 8.65], [-3.5, 3.36, 9.64], [3.5, 7.55, 10.46], [-1.75, 5.59, 10.81], [-1.75, 2.19, 11.84], [-3.5, 4.21, 12.12], [3.5, 6.72, 12.98], [3.5, 9.22, 13.83], [-1.75, 4.51, 14.13], [5.25, 7.87, 15.19], [-3.5, 5.86, 15.47], [3.49, 10.07, 16.35], [3.47, 7.6, 17.19], [-1.75, 5.46, 17.43], [-1.75, 2.21, 18.56], [-3.58, 4.18, 18.95], [3.48, 6.74, 19.59], [-1.75, 5.16, 31.31], [-4.09, 5.16, 30.09], [-1.75, 5.16, 28.83], [0.58, 5.16, 27.53], [-1.76, 5.16, 26.26], [-4.08, 5.17, 24.95], [-1.75, 5.2, 23.64], [-4.08, 5.15, 22.37], [-1.76, 5.12, 21.1], [0.58, 7.4, 31.31], [-1.76, 7.4, 30.09], [0.58, 7.4, 28.83], [2.91, 7.4, 27.53], [0.58, 7.4, 26.26], [-1.76, 7.42, 24.94], [0.55, 7.38, 23.6], [-1.76, 7.42, 22.37], [1.24, 7.67, 21.0], [2.91, 9.64, 31.31], [0.58, 9.64, 30.09], [2.91, 9.64, 28.83], [-1.76, 2.92, 27.53], [2.91, 9.64, 26.26], [0.58, 9.62, 24.96], [2.92, 9.67, 23.66], [0.63, 9.63, 22.41], [3.03, 9.49, 21.0], [0.58, 2.92, 31.31], [-1.76, 2.92, 30.09], [0.58, 2.92, 28.83], [2.91, 2.92, 27.53], [0.58, 2.92, 26.26], [-1.75, 2.94, 24.97], [0.57, 2.95, 23.66], [-1.75, 2.97, 22.41], [0.46, 2.77, 21.0], [2.91, 5.16, 31.31], [0.58, 5.16, 30.09], [2.91, 5.16, 28.83], [5.24, 5.16, 27.53], [2.91, 5.16, 26.26], [0.57, 5.17, 24.95], [2.91, 5.15, 23.7], [0.58, 5.15, 22.36], [2.86, 5.03, 21.23], [5.24, 7.4, 31.31], [2.91, 7.4, 30.09], [5.24, 7.4, 28.83], [0.58, 0.68, 27.53], [5.24, 7.4, 26.26], [2.9, 7.41, 25.0], [5.24, 7.4, 23.73], [3.02, 7.39, 22.53], [5.24, 7.61, 21.18], [-4.08, 7.4, 31.31], [0.58, 0.68, 30.09], [-4.09, 7.4, 28.83], [-1.76, 7.4, 27.53], [-4.09, 7.4, 26.26], [0.58, 0.69, 25.0], [-4.06, 7.38, 23.61], [0.47, 0.67, 22.53], [-4.74, 7.66, 21.01], [-1.75, 9.64, 31.31], [2.91, 2.92, 30.09], [-1.75, 9.64, 28.83], [0.58, 9.64, 27.53], [-1.76, 9.64, 26.26], [2.9, 2.9, 24.97], [-1.75, 9.64, 23.59], [2.86, 2.91, 22.41], [-1.76, 9.62, 20.98], [0.58, 11.88, 31.31], [5.24, 5.16, 30.09], [0.58, 11.88, 28.83], [-4.09, 5.16, 27.53], [0.58, 11.88, 26.26], [5.24, 5.14, 24.96], [0.57, 11.87, 23.7], [5.24, 5.16, 22.4], [0.62, 11.76, 21.23]], "relaxed_positions_A": [[-3.5, 9.21, 7.09], [-1.75, 11.02, 7.64], [-1.75, 7.9, 8.53], [3.5, 5.9, 8.65], [3.5, 3.36, 9.64], [-3.5, 7.55, 10.46], [5.25, 5.59, 10.81], [-1.75, 8.91, 11.84], [3.5, 4.21, 12.12], [-3.5, 6.72, 12.98], [-3.5, 9.22, 13.83], [-1.75, 11.23, 14.13], [-1.75, 7.84, 15.15], [3.5, 5.86, 15.49], [3.49, 3.37, 16.35], [-3.49, 7.56, 17.19], [5.25, 5.58, 17.46], [-1.75, 9.04, 18.36], [3.54, 4.23, 18.98], [-3.17, 6.62, 19.61], [0.0, 2.49, 7.09], [1.75, 4.3, 7.64], [-5.25, 7.9, 8.53], [0.0, 5.9, 8.65], [0.0, 3.36, 9.64], [-0.0, 0.83, 10.46], [1.75, 5.59, 10.81], [1.75, 2.19, 11.84], [0.0, 4.21, 12.12], [0.0, 0.0, 12.98], [0.0, 2.5, 13.83], [1.75, 4.51, 14.13], [-5.24, 7.87, 15.17], [0.0, 5.85, 15.48], [-0.0, 3.35, 16.38], [0.03, 0.86, 17.21], [1.74, 5.55, 17.44], [1.8, 2.25, 18.53], [0.09, 4.18, 18.99], [0.06, 0.06, 19.68], [0.0, 9.21, 7.09], [1.75, 11.02, 7.64], [1.75, 7.9, 8.53], [0.0, 12.62, 8.65], [0.0, 10.08, 9.64], [-0.0, 7.55, 10.46], [-5.25, 5.59, 10.81], [1.75, 8.91, 11.84], [0.0, 10.93, 12.12], [0.0, 6.72, 12.98], [0.0, 9.22, 13.83], [1.75, 11.23, 14.13], [1.74, 7.87, 15.17], [0.0, 12.58, 15.49], [0.01, 10.09, 16.34], [-0.01, 7.56, 17.19], [-5.24, 5.55, 17.44], [1.7, 8.97, 18.53], [-0.04, 10.95, 18.98], [-0.33, 6.62, 19.61], [3.5, 9.21, 7.09], [-1.75, 4.3, 7.64], [5.25, 7.9, 8.53], [-3.5, 5.9, 8.65], [-3.5, 3.36, 9.64], [3.5, 7.55, 10.46], [-1.75, 5.59, 10.81], [-1.75, 2.19, 11.84], [-3.5, 4.21, 12.12], [3.5, 6.72, 12.98], [3.5, 9.22, 13.83], [-1.75, 4.51, 14.13], [5.25, 7.86, 15.18], [-3.5, 5.85, 15.48], [3.5, 10.07, 16.37], [3.47, 7.58, 17.21], [-1.75, 5.46, 17.47], [-1.75, 2.19, 18.51], [-3.59, 4.18, 18.99], [3.44, 6.78, 19.68], [-1.75, 5.18, 31.41], [-4.09, 5.18, 30.18], [-1.75, 5.19, 28.93], [0.58, 5.19, 27.63], [-1.75, 5.19, 26.36], [-4.08, 5.19, 25.05], [-1.75, 5.22, 23.72], [-4.08, 5.18, 22.42], [-1.75, 5.16, 21.22], [0.58, 7.42, 31.41], [-1.75, 7.42, 30.18], [0.58, 7.43, 28.93], [2.91, 7.43, 27.63], [0.58, 7.43, 26.36], [-1.75, 7.45, 25.04], [0.56, 7.39, 23.69], [-1.75, 7.47, 22.45], [1.23, 7.76, 21.02], [2.91, 9.66, 31.41], [0.58, 9.66, 30.18], [2.91, 9.67, 28.93], [-1.75, 2.95, 27.63], [2.91, 9.67, 26.36], [0.58, 9.65, 25.06], [2.92, 9.7, 23.74], [0.63, 9.65, 22.51], [3.01, 9.52, 21.03], [0.58, 2.94, 31.41], [-1.75, 2.94, 30.18], [0.58, 2.95, 28.93], [2.91, 2.95, 27.63], [0.58, 2.95, 26.36], [-1.75, 2.96, 25.07], [0.57, 2.98, 23.74], [-1.75, 2.98, 22.46], [0.48, 2.8, 21.03], [2.91, 5.18, 31.41], [0.58, 5.18, 30.18], [2.91, 5.19, 28.93], [5.24, 5.19, 27.63], [2.91, 5.19, 26.36], [0.58, 5.19, 25.05], [2.91, 5.19, 23.79], [0.58, 5.17, 22.42], [2.85, 5.05, 21.33], [5.24, 7.42, 31.41], [2.91, 7.42, 30.18], [5.24, 7.43, 28.93], [0.58, 0.71, 27.63], [5.24, 7.43, 26.36], [2.9, 7.44, 25.1], [5.24, 7.43, 23.78], [3.01, 7.43, 22.58], [5.24, 7.61, 21.23], [-4.08, 7.42, 31.41], [0.58, 0.7, 30.18], [-4.08, 7.43, 28.93], [-1.75, 7.43, 27.63], [-4.08, 7.43, 26.36], [0.59, 0.72, 25.1], [-4.07, 7.39, 23.69], [0.48, 0.71, 22.58], [-4.72, 7.75, 21.03], [-1.75, 9.66, 31.41], [2.91, 2.94, 30.18], [-1.75, 9.67, 28.93], [0.58, 9.67, 27.63], [-1.75, 9.67, 26.36], [2.91, 2.93, 25.06], [-1.75, 9.67, 23.69], [2.86, 2.93, 22.51], [-1.75, 9.59, 21.04], [0.58, 11.9, 31.41], [5.24, 5.18, 30.18], [0.58, 11.91, 28.93], [-4.08, 5.19, 27.63], [0.58, 11.91, 26.36], [5.24, 5.16, 25.05], [0.58, 11.91, 23.79], [5.24, 5.17, 22.4], [0.64, 11.77, 21.33]], "largest_force_eV_per_A": 0.009}, "run_times": ["structure search with the learned potential PET-MAD and D3 (161 atoms): 242 s on 16 vCPUs (AMD EPYC).", "r²SCAN+rVV10 relaxation of a slab in our DFT code, 7 runs (80 to 161 atoms): 96 to 897 s each on 16 vCPUs (AMD EPYC, Intel Xeon).", "r²SCAN+rVV10 single point of a slab in our DFT code, 7 runs (80 to 161 atoms): 71 to 530 s each on 16 vCPUs (AMD EPYC, Intel Xeon)."]}